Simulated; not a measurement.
{"formula": "MgTiO3", "space_group": "R-3", "property": "barrier to an ion's migration", "of": {"ion": "Mg", "charge": 2, "mechanism": "vacancy", "path": "the easiest"}, "method": {"name": "r²SCAN in a supercell, on paths from nudged elastic bands in the learned potential PET-MAD", "program": "The DFT code, with UPET 0.3.1 and ASE 3.30 for the paths", "known_error": "For doubly charged ions in crystals without moments we have compared only four barriers with measurements, which plain r²SCAN missed by 0.1 to 0.3 eV, three of them too low."}, "notes": ["The barrier is the least energy, above the lowest form of one isolated vacancy, at which the hops that were found join into an endless path. The energy to make the vacancy, its binding to other defects, and zero-point motion are left out.", "The supercell has 80 atoms and repeats every 10.1 Å, with the crystal's lattice held. The vacancy is made by removing Mg²⁺, against a uniform background charge, so no polaron goes with it.", "The potential's own values, the neighbours at the saddle and the size corrections come from structures that the learned potential PET-MAD relaxed and DFT didn't. The potential was trained on r²SCAN, and has no notion of charge.", "Each energy has its own size correction, for the strain between the defect and its periodic copies, which the potential finds in a cell of 320 atoms. By a sum over point charges, the charge's interaction with its copies makes the barrier too high by about 0.7 eV divided by the static permittivity, which wasn't calculated.", "Fixed settings of the search for hops, unless a run says otherwise: BFGS relaxes the defect's forms to 0.015 eV/Å or for 150 steps, whichever comes first. A band starts with 5 to 9 images between its ends, and has springs of 1 eV/Å² and the improved tangent. FIRE moves it to 0.3 eV/Å or for 25 steps, and then, with its top image climbing and looser limits for the others, to 0.04 eV/Å or for 80 steps. A band that passes a resting place is split there. A top image that hasn't settled is then moved on its own, by BFGS. A hop is given up if its ends relax to other places, if over 0.12 eV/Å is left on its top image, or if an atom jumps over 2.2 Å between images. In a larger cell BFGS relaxes each form and saddle to 0.01 eV/Å or for 110 steps, with a saddle kept from moving along its band. Any band still running 120 minutes into the search is stopped, and so is any relaxation at 180 minutes.", "Fixed settings of DFT's correction of a hop: it takes up to 10 quasi-Newton steps, which start from the potential's force constants and move no atom over 0.2 Å. They end once the next is predicted to change the energy by under 0.02 eV, or 0.06 after the last that is allowed, and that change is added. A saddle whose first forces reach 0.15 eV/Å (rms) is also tested by a step off it.", "The remaining notes are on the crystal's structure and ground state.", "In a wide-gap oxide of Ti, V, Nb, Ta, Mo or W, the gap in r²SCAN is typically 0 to 15% below the measured edge of absorption, by our tests."], "values": {"barrier_eV": 1.12, "path_crosses_the_crystal": "in all three directions", "hops_calculated_in_DFT": [{"between": "the plain vacancy and the plain vacancy", "length_Å": 2.98, "saddle_above_the_lowest_form_eV": 1.12}], "energy_above_the_lowest_form_eV": {"the plain vacancy": 0.0, "the split vacancy": 0.08}, "neighbours_of_the_moving_ion": {"at_the_limiting_saddle": "2 O at 1.81 Å", "nearest_other_atom_there": "O at 2.20 Å", "nearest_O_there_had_they_not_moved": "1.48 Å", "nearest_O_when_it_is_on_its_lattice_site": "6 at 2.05 to 2.15 Å"}, "size_correction_in_the_barrier_eV": -0.12, "by_the_learned_potential_alone": {"barrier_eV": 1.12, "energies_along_the_limiting_hop_without_size_correction_eV": [0.0, 0.37, 0.9, 1.24, 0.89, 0.36, 0.01], "limiting_hop_bows_by_Å": 0.2}}, "structure": {"cell": {"a": 5.054, "c": 13.879}, "sites": [["Mg", "6c", 0, 0, 0.1454], ["Ti", "6c", 0, 0, 0.356], ["O", "18f", 0.0177, 0.3717, 0.92]], "relaxed_in": "r²SCAN", "starting_structure": "a measured one from the Crystallography Open Database"}, "ground_state": {"method": "r²SCAN", "program": "dft", "energy_above_hull_meV_per_atom": 0, "magnetic_order": "none"}, "notes_on_the_results": {"notes": ["As the potential relaxes it, without DFT, the vacancy is lowest on a single site. It is 0.14 eV higher when split, with one Mg between two empty sites that lie 4.04 Å apart (that Mg has 6 O at 2.09 Å and 6 Ti at 2.97 Å).", "For the lowest vacancy, the limiting saddle and the other form, DFT's energy is that of a structure which the potential relaxed and DFT didn't, since DFT's forces on it were already small. The path that was followed crosses the crystal in the ab plane. With other hops, which only the potential followed here and puts no higher than the limiting one, a path crosses the crystal in all three directions.", "On the potential's vacancy and saddle, r²SCAN found forces of 0.06 eV/Å (rms), so small that the energy to be gained by relaxing was only estimated.", "Joining hops into one network in all three directions takes 1.12 eV, by a calculation that rests partly on structures which only the potential relaxed.", "In the supercell the potential has 1.24 eV for the saddle that limits its own easiest path, and on the same structures, with no atom moved, a second potential, PET-OMat, has 1.26 eV.", "The search follows a limited number of forms and hops, and can miss a lower path. Of 4 candidate hops, all were followed to a saddle, and 2 of those proved to be several hops in a row."]}, "run_times": {"this_property": ["The learned potential PET-MAD, relaxations and nudged elastic bands for a vacancy's hops (79 atoms, at least 4 paths, minima and saddles relaxed again with 319 atoms): 5.1 min on 16 vCPUs (AMD EPYC).", "The learned potential PET-MAD, finite-difference Hessian to precondition DFT's steps, 3 runs (79 atoms): 85 to 87 s each on 4 vCPUs (AMD EPYC), summing to 4.3 min.", "r²SCAN single point, 3 runs (79 atoms, 1 k-point, charged cell): 20 to 21 s each on 4 vCPUs (AMD EPYC), summing to 61 s.", "Together these used 1.7 vCPU-hours."]}}